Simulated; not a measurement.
{"formula": "FrRb4Au5", "space_group": "P4/mmm", "property": "relaxed structure and formation energy", "method": {"name": "r²SCAN", "program": "our DFT code", "known_error": "On alloys and other crystals with few anions or none in our tests, it missed measured formation enthalpies by 0.05 eV per atom and volumes by 1.5% on average."}, "notes": ["A learned potential took the relaxation's first steps, and DFT finished it. No distortion of lower symmetry was looked for, except any that an order of spins or orbitals brings, so the crystal may be unstable against one.", "The values with spin–orbit coupling rest on a further run, with no atom moved. All the others leave it out. In our tests on six compounds, our DFT code and VASP differed by 0.01 eV per atom on average in the coupling's effect on the formation energy.", "The hull is built from a list of measured and predicted phases of these elements, in the same method. Most of those were relaxed by a learned potential and then loosely by DFT, which in a few left the potential's cell as it was.", "A label such as Rb1 counts that element's sites, in the structure's order.", "Our list of phases has no other structure of this formula, so none was compared.", "Nearly all the compounds of Fr from which the hull is built are copies of like elements' compounds, so a missing competing phase is likelier than usual.", "Francium has no stable isotope, so this crystal is radioactive.", "In an intermetallic compound, boride, carbide or silicide of a transition metal, the gap in r²SCAN can be too wide as well as too narrow."], "caution": "Some of these results are doubtful; see the notes after them.", "structure": {"cell": {"a": 4.152, "c": 20.67}, "sites": [["Fr", "1a", 0, 0, 0], ["Rb", "2g", 0, 0, 0.2065], ["Rb", "2g", 0, 0, 0.402], ["Au", "1d", 0.5, 0.5, 0.5], ["Au", "2h", 0.5, 0.5, 0.111], ["Au", "2h", 0.5, 0.5, 0.3039]], "relaxed_in": "r²SCAN", "before_relaxation": {"source": "a guess, made by putting other elements into another crystal's structure, with its cell estimated from like compounds, by learned potentials and a fit to DFT's volumes", "space_group": "P4/mmm", "cell": {"a": 4.122, "c": 20.566}, "sites": [["Fr", "1a", 0, 0, 0], ["Rb", "2g", 0, 0, 0.2049], ["Rb", "2g", 0, 0, 0.4016], ["Au", "1d", 0.5, 0.5, 0.5], ["Au", "2h", 0.5, 0.5, 0.1085], ["Au", "2h", 0.5, 0.5, 0.3027]]}}, "values": {"formation_energy_eV_per_atom": -0.301, "energy_above_hull_meV_per_atom": 23, "band_gap_eV": 0.66, "gap_is_direct": false, "least_direct_gap_eV": 1.79, "density_g_per_cm3": 7.22, "volume_Å3_per_atom": 35.64, "magnetic_order": "none", "formation_energy_with_spin_orbit_eV_per_atom": -0.242, "band_gap_with_spin_orbit_eV": 0.63, "least_direct_gap_with_spin_orbit_eV": 1.42, "dimensions_of_bonding": 3, "is_polar": false, "nearest_neighbours_Å": {"Rb–Au": 3.54, "Fr–Au": 3.73}, "neighbours": {"Fr": "8 Au at 3.73 Å, 4 Fr at 4.15 Å and 2 Rb at 4.27 Å", "Rb1": "8 Au (4 at 3.54 and 4 at 3.56 Å), 5 Rb (1 at 4.04 and 4 at 4.15 Å) and 1 Fr at 4.27 Å", "Rb2": "8 Au at 3.57 Å and 6 Rb (1 at 4.04, 1 at 4.05 and 4 at 4.15 Å)", "Au1": "8 Rb at 3.57 Å", "Au2": "4 Rb at 3.54 Å and 4 Fr at 3.73 Å", "Au3": "8 Rb (4 at 3.56 and 4 at 3.57 Å)"}, "shortest_distances_of_other_pairs_Å": {"Au–Au": 3.99}, "lowest_mixture_of_other_formulas": [{"formula": "RbAu", "space_group": "Cmcm", "share_of_atoms": 0.8, "formation_energy_eV_per_atom": -0.326, "structure_is_from": "Alexandria"}, {"formula": "FrAu", "space_group": "Cmcm", "share_of_atoms": 0.2, "formation_energy_eV_per_atom": -0.313, "structure_is_by_analogy": true}], "energy_above_that_mixture_meV_per_atom": 23}, "notes_on_the_results": {"notes": ["With a gap as narrow as this crystal's, r²SCAN can put the wrong valley lowest, as it does in Ge.", "The formation energy is relative to bcc Fr (a calculated form, as the solid has never been made), bcc Rb and fcc Au.", "The RbAu in the mixture lies 24 meV per atom below a measured form, which is in space group Pm-3m (COD 1517938).", "The relaxed crystal is itself among the listed phases, one built by analogy with a form of CsRb₄Au₅.", "No moments survive from a start with parallel spins.", "The band gap is indirect, from A to X. The least direct gap lies at X."]}, "run_times": {"relaxation_and_ground_state": ["The learned potential PET-MAD, first guess at the structure, which DFT may not use (10 atoms): 13 s on 4 vCPUs (Intel Xeon).", "Our DFT code, r²SCAN single point, 2 runs (10 atoms): 8 s (36 k-points) and 36 s (32 k-points, spin-polarised) on 4 vCPUs.", "Our DFT code, r²SCAN relaxation (10 atoms, 50 k-points, 6 steps): 99 s on 4 vCPUs (Intel Xeon).", "Our DFT code, r²SCAN relaxation (10 atoms, 128 k-points, 2 steps): 13 s on 16 vCPUs (Intel Xeon).", "Our DFT code, r²SCAN single point with band energies, 3 runs (10 atoms, 64 k-points): from 27 s (bands at 27 k-points) to 56 s (bands at 58 k-points) on 4 vCPUs (Intel Xeon), summing to 2.0 min.", "Our DFT code, r²SCAN+SOC single point with band energies (10 atoms, 36 k-points, bands at 10 k-points): 52 s on 16 vCPUs (Intel Xeon).", "Together these used 36 vCPU-minutes."]}}